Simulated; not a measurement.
{"formula": "CoAsP", "space_group": "P2_1/c", "property": "relaxed structure and formation energy", "method": {"name": "r²SCAN", "program": "dft", "known_error": "On compounds other than oxides and halides in our tests, it missed measured formation enthalpies by 0.06 eV per atom and volumes by 1.6% on average. Its competing phases and elements may have used any of our builds. Put on one zero, their energies agreed within 0.13 meV per atom in nine of ten, but about one magnetic run in fifty ended in another state."}, "notes": ["A learned potential took the relaxation's first steps, and DFT finished it. No distortion of lower symmetry was looked for, except any that an order of spins or orbitals brings, so the crystal may be unstable against one.", "The hull is built from a list of measured and predicted phases of these elements, in the same method. Most of those were relaxed by a learned potential and then loosely by DFT, which in a few left the potential's cell as it was.", "In our tests the cohesive energies of 22 transition metals missed by 0.4 eV per atom on average, and a compound carries its elements' errors in proportion.", "Our list of phases has no other structure of this formula, so none was compared.", "r²SCAN puts the magnetic metals Cr, Fe and Co too low in energy beside many of their compounds, so one that has been made can seem unstable, most of all where that element is among its competing phases. In our tests, the formation energies of CoSb, Co₂P, Zr₂Co, HfCo₂, FeGe, FeSi and Cr₃Si lay about 0.1 to 0.2 eV per atom above measured ones, but those of Pt's alloys with Cr or Fe (CrPt₃, FePt, FePt₃ and Fe₃Pt) lay about as far below."], "caution": "Some of these results are doubtful; see the notes after them.", "values": {"formation_energy_eV_per_atom": -0.413, "energy_above_hull_meV_per_atom": 0, "cohesive_energy_eV_per_atom": 4.07, "band_gap_eV": 0.56, "gap_is_direct": false, "least_direct_gap_eV": 0.67, "density_g_per_cm3": 6.46, "volume_Å3_per_atom": 14.12, "magnetic_order": "none", "dimensions_of_bonding": 3, "is_polar": false, "nearest_neighbours_Å": {"Co–P": 2.19, "As–P": 2.35}, "neighbours": {"Co": "3 P (1 at 2.19, 1 at 2.20 and 1 at 2.21 Å), 3 As (1 at 2.38 and 2 at 2.39 Å) and 1 Co at 2.64 Å [CoP₃As₃ octahedron, angles 81 to 106°]", "As": "1 P at 2.35 Å and 3 Co (1 at 2.38 and 2 at 2.39 Å)", "P": "3 Co (1 at 2.19, 1 at 2.20 and 1 at 2.21 Å) and 1 As at 2.35 Å"}, "lowest_mixture_of_other_formulas": [{"formula": "CoAs3", "space_group": "Im-3", "share_of_atoms": 0.444, "formation_energy_eV_per_atom": -0.285, "structure_is_from": "the Materials Project"}, {"formula": "CoP2", "space_group": "P2_1/c", "share_of_atoms": 0.333, "formation_energy_eV_per_atom": -0.519, "structure_is_from": "the Materials Project"}, {"formula": "CoP", "space_group": "Pnma", "share_of_atoms": 0.222, "formation_energy_eV_per_atom": -0.505, "structure_is_from": "the Materials Project"}], "energy_above_that_mixture_meV_per_atom": -1}, "structure": {"cell": {"a": 5.714, "b": 5.678, "c": 5.745, "beta": 114.64}, "sites": [["Co", "4e", 0.2168, 0.0095, 0.2097], ["As", "4e", 0.3431, 0.6274, 0.1382], ["P", "4e", 0.154, 0.1338, 0.8264]], "relaxed_in": "r²SCAN", "before_relaxation": {"source": "a calculated one from the Alexandria database", "space_group": "P2_1/c", "cell": {"a": 5.751, "b": 5.708, "c": 5.787, "beta": 114.74}, "sites": [["Co", "4e", 0.2161, 0.0095, 0.2086], ["As", "4e", 0.3434, 0.6282, 0.1377], ["P", "4e", 0.1538, 0.1356, 0.8263]]}}, "notes_on_the_results": {"notes": ["With a gap as narrow as this crystal's, r²SCAN can put the wrong valley lowest, as it does in Ge.", "Through its 3 P, Co shares an edge with 1 Co, and corners with 4 Co (Co–P–Co 126 to 128°). That count leaves out As.", "The formation energy is relative to ferromagnetic fcc Co (lower in r²SCAN than its usual form), black As (not its usual form) and black P (measured enthalpies usually start from red P or else from white P, which lies higher).", "The relaxed crystal is itself among the listed phases, one from Alexandria.", "No moments survive from a start with parallel spins.", "The band gap is indirect, from a point near k = (0.2, 0, 0.32) to the zone-boundary point k = (0.5, 0, 0). The least direct gap lies at the zone-boundary point k = (0.5, 0, 0). Here k is in the reciprocal axes of the conventional cell.", "At its size, the gap in r²SCAN is typically 20 to 40% too narrow, by our tests, and can be under half the real one."]}, "run_times": {"relaxation_and_ground_state": ["The learned potential PET-OMat, first guess at the structure, which DFT may not use (12 atoms): 12 s on 4 vCPUs (AMD EPYC).", "r²SCAN single point, 3 runs (12 atoms): from 18 s (56 k-points, spin-polarised) to 24 s (252 k-points) on 4 vCPUs (AMD EPYC), summing to 63 s.", "r²SCAN relaxation (12 atoms, 5×5×5 k-mesh, 7 steps): 12 s on 16 vCPUs (AMD EPYC).", "r²SCAN single point with band energies (12 atoms, 150 k-points, bands at 226 k-points): 15 s on 16 vCPUs (AMD EPYC).", "r²SCAN single point with band energies, 2 runs (12 atoms, 150 k-points): 15 s (bands at 10 k-points) and 18 s (bands at 21 k-points) on 4 vCPUs (AMD EPYC).", "Together these used 14 vCPU-minutes."]}}